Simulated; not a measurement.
{"formula": "C5H9O4PS", "space_group": "Pna2_1", "property": "electric field gradients and quadrupole couplings", "method": {"name": "r²SCAN+rVV10", "program": "dft", "known_error": "In our tests on 74 crystals, 83 quadrupole couplings of various elements lay typically 10% from the measured ones, and within 25% four times in five, though small ones can be far off."}, "notes": ["The gradients are for atoms at rest. Vzz is the tensor's principal value of largest size. A coupling is the size of eQVzz/h, for the isotope's tabulated quadrupole moment Q (Stone, IAEA, INDC(NDS)-0833, 2021). A site's number counts its element's sites in the structure's order.", "Our tests had no ²H. Where water or a CH₃, NH₃ or NH₄ group turns, a measured coupling is an average, and can be far smaller.", "The remaining notes are on the crystal's structure and ground state.", "In a crystal of molecules, the gap in r²SCAN+rVV10 was typically 35 to 45% narrower than by G₀W₀ in our tests."], "caution": "Some of these results are doubtful; see the notes after them.", "values": {"sites": {"C1": {"Vzz_1e21_V_per_m2": 3.43, "asymmetry": 0.55}, "C2": {"Vzz_1e21_V_per_m2": 5.36, "asymmetry": 0.25}, "C3": {"Vzz_1e21_V_per_m2": -0.41, "asymmetry": 0.11}, "C4": {"Vzz_1e21_V_per_m2": 5.22, "asymmetry": 0.24}, "C5": {"Vzz_1e21_V_per_m2": 5.22, "asymmetry": 0.21}, "H1": {"Vzz_1e21_V_per_m2": 2.63, "asymmetry": 0.08, "isotope": "2H", "quadrupole_coupling_size_MHz": 0.181, "highest_NQR_line_MHz": 0.14}, "H2": {"Vzz_1e21_V_per_m2": 2.65, "asymmetry": 0.08, "isotope": "2H", "quadrupole_coupling_size_MHz": 0.183, "highest_NQR_line_MHz": 0.141}, "H3": {"Vzz_1e21_V_per_m2": 2.6, "asymmetry": 0.06, "isotope": "2H", "quadrupole_coupling_size_MHz": 0.18, "highest_NQR_line_MHz": 0.138}, "H4": {"Vzz_1e21_V_per_m2": 2.65, "asymmetry": 0.07, "isotope": "2H", "quadrupole_coupling_size_MHz": 0.183, "highest_NQR_line_MHz": 0.141}, "H5": {"Vzz_1e21_V_per_m2": 2.61, "asymmetry": 0.08, "isotope": "2H", "quadrupole_coupling_size_MHz": 0.18, "highest_NQR_line_MHz": 0.139}, "H6": {"Vzz_1e21_V_per_m2": 3.97, "asymmetry": 0.13, "isotope": "2H", "quadrupole_coupling_size_MHz": 0.274, "highest_NQR_line_MHz": 0.215}, "H7": {"Vzz_1e21_V_per_m2": 2.62, "asymmetry": 0.07, "isotope": "2H", "quadrupole_coupling_size_MHz": 0.181, "highest_NQR_line_MHz": 0.139}, "H8": {"Vzz_1e21_V_per_m2": 2.7, "asymmetry": 0.05, "isotope": "2H", "quadrupole_coupling_size_MHz": 0.187, "highest_NQR_line_MHz": 0.142}, "H9": {"Vzz_1e21_V_per_m2": 2.69, "asymmetry": 0.06, "isotope": "2H", "quadrupole_coupling_size_MHz": 0.186, "highest_NQR_line_MHz": 0.142}, "P": {"Vzz_1e21_V_per_m2": -6.63, "asymmetry": 0.08}, "O1": {"Vzz_1e21_V_per_m2": -16.7, "asymmetry": 0.97, "Vzz_axis": "at 89° to the line to its nearest atom, an H", "isotope": "17O", "quadrupole_coupling_size_MHz": 10.4, "highest_NQR_line_MHz": 2.75}, "O2": {"Vzz_1e21_V_per_m2": 15.8, "asymmetry": 0.73, "Vzz_axis": "at 21° to its shortest bond (to C)", "isotope": "17O", "quadrupole_coupling_size_MHz": 9.76, "highest_NQR_line_MHz": 2.7}, "O3": {"Vzz_1e21_V_per_m2": 15.2, "asymmetry": 0.82, "Vzz_axis": "at 21° to its shortest bond (to C)", "isotope": "17O", "quadrupole_coupling_size_MHz": 9.4, "highest_NQR_line_MHz": 2.56}, "O4": {"Vzz_1e21_V_per_m2": 15.7, "asymmetry": 0.74, "Vzz_axis": "at 22° to its shortest bond (to C)", "isotope": "17O", "quadrupole_coupling_size_MHz": 9.71, "highest_NQR_line_MHz": 2.68}, "S": {"Vzz_1e21_V_per_m2": 18.2, "asymmetry": 0.01, "isotope": "33S", "quadrupole_coupling_size_MHz": 30.6, "highest_NQR_line_MHz": 15.3}}}, "structure": {"cell": {"a": 11.239, "b": 9.426, "c": 7.029}, "sites": [["C", "4a", 0.0694, 0.1514, 0], ["C", "4a", 0.1139, 0.1807, 0.343], ["C", "4a", 0.1659, 0.1328, 0.1529], ["C", "4a", 0.2023, 0.9769, 0.1645], ["C", "4a", 0.2237, 0.7224, 0.6123], ["H", "4a", -0.0125, 0.1042, 0.056], ["H", "4a", 0.0383, 0.1154, 0.3849], ["H", "4a", 0.0531, 0.2645, 0.976], ["H", "4a", 0.0875, 0.2918, 0.3384], ["H", "4a", 0.1254, 0.9084, 0.1895], ["H", "4a", 0.1412, 0.1394, 0.7434], ["H", "4a", 0.1838, 0.6963, 0.475], ["H", "4a", 0.249, 0.9436, 0.0363], ["H", "4a", 0.244, 0.8352, 0.62], ["P", "4a", 0.1739, 0.5971, 0.927], ["O", "4a", 0.0964, 0.0791, 0.8288], ["O", "4a", 0.1318, 0.6951, 0.7568], ["O", "4a", 0.2044, 0.169, 0.4939], ["O", "4a", 0.2159, 0.455, 0.8251], ["S", "4a", 0.0622, 0.5715, 0.1281]], "relaxed_in": "r²SCAN+rVV10", "starting_structure": "a measured one from the Crystallography Open Database"}, "ground_state": {"method": "r²SCAN+rVV10", "program": "dft", "energy_above_hull_meV_per_atom": 205, "magnetic_order": "none"}, "notes_on_the_results": {"notes": ["By Löwdin's projections, O1's p orbital along the axis of Vzz holds 1.92 electrons, and the two across it 1.50 each on average; O2's p orbital along the axis of Vzz holds 1.34 electrons, and the two across it 1.78 each on average; O4's p orbital along the axis of Vzz holds 1.34 electrons, and the two across it 1.78 each on average. These counts move charge from anions to cations, so they compare only between sites with like neighbours, and to about 0.03 electron. In our tests such counts followed large changes of a gradient, but not always those of about 10%.", "Where the asymmetry is near 1, Vzz's sign and axis say little.", "The remaining notes are on the crystal's structure and ground state.", "Its volume ends 7% smaller than in the measured structure from which it began. The calculation leaves out thermal and zero-point expansion."]}, "run_times": {"this_property": ["r²SCAN+rVV10 single point with electric field gradients (80 atoms, 48 k-points): 32 s on 16 vCPUs (Intel Xeon).", "r²SCAN+rVV10 single point (80 atoms, 48 k-points): 57 s on 16 vCPUs (Intel Xeon).", "Together these used 24 vCPU-minutes."]}}